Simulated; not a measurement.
{"formula": "PdSiSe3", "space_group": "C2/m", "property": "Seebeck coefficient against doping and temperature", "of": {"carriers": "electrons"}, "method": {"name": "Boltzmann equation at a constant relaxation time, on HSE06's bands with spin–orbit coupling, as our own script fitted them to its levels and r²SCAN's", "program": "The DFT code and BoltzTraP2 26.3.1", "known_error": "In our only tests with gaps over 1 eV in r²SCAN, on three oxides and TiCoSb, whose gaps reach 2.2 eV, it fell short of all 14 measured coefficients, typically by a third."}, "notes": ["BoltzTraP2 interpolated the bands from 389 k-points that symmetry leaves distinct, and misses further points near the edges by about 4 meV.", "Each mass is that of one parabolic band with as many electrons and the same conductivity or Seebeck coefficient.", "The values without an axis are for grains of all orientations side by side. In so low a symmetry the axes are the conductivity's principal ones, which are found anew at each doping and temperature.", "While one sign of carrier conducts, the coefficient depends on how the relaxation time changes with energy, and not on its length. The second set of values has scattering in proportion to the density of states, which in doped crystals missed measurements by more, nearly always falling short, and sometimes had the wrong sign.", "The highest power factor is sought among the dopings of 10¹⁷ to 10²¹ per cm³ that give the coefficient the carriers' own sign, and leave the Fermi level within 0.5 eV of the gap.", "Doping only moves the Fermi level in the static crystal's bands, which is crude at 10²¹ per cm³. Phonon drag and polarons are left out, and whether the crystal can be so doped or so heated isn't calculated.", "The remaining notes are on the crystal's structure and ground state.", "The gap in r²SCAN+rVV10 is typically 20 to 30% too narrow, by our tests."], "caution": "Some of these results are doubtful; see the notes after them.", "structure": {"cell": {"a": 14.611, "b": 3.579, "c": 9.483, "beta": 105.62}, "sites": [["Pd", "4i", 0.1099, 0, 0.4717], ["Si", "4i", 0.4145, 0, 0.1965], ["Se", "4i", 0.1286, 0, 0.9604], ["Se", "4i", 0.321, 0, 0.3548], ["Se", "4i", 0.4242, 0, 0.7116]], "relaxed_in": "r²SCAN+rVV10", "starting_structure": "a calculated one from the Alexandria database"}, "values": {"net_doping_per_cm3": [1e+18, 1e+19, 1e+20, 1e+21], "seebeck_coefficient_microvolt_per_K": {"300 K": [-461, -268, -108, -37], "600 K": [-569, -372, -192, -77], "900 K": [-641, -443, -254, -110]}, "seebeck_coefficient_with_scattering_by_density_of_states_microvolt_per_K": {"300 K": [-400, -209, -54, 0], "600 K": [-492, -295, -114, -5], "900 K": [-552, -354, -165, -24]}, "seebeck_coefficient_by_axis_microvolt_per_K": {"best conducting": {"300 K": [-466, -273, -114, -45], "600 K": [-581, -385, -205, -90], "900 K": [-658, -461, -272, -126]}, "second": {"300 K": [-459, -266, -105, -24], "600 K": [-559, -362, -180, -53], "900 K": [-621, -424, -233, -80]}, "third": {"300 K": [-447, -252, -87, -32], "600 K": [-541, -344, -163, -66], "900 K": [-610, -413, -226, -96]}}, "conductivity_over_relaxation_time_1e18_per_ohm_m_s": {"300 K": [0.068, 0.67, 6.0, 36], "600 K": [0.057, 0.56, 5.2, 34], "900 K": [0.046, 0.46, 4.3, 31]}, "conductivity_over_relaxation_time_by_axis_1e18_per_ohm_m_s": {"best conducting": {"300 K": [0.096, 0.96, 9.0, 67], "600 K": [0.086, 0.86, 8.2, 63], "900 K": [0.075, 0.75, 7.3, 58]}, "second": {"300 K": [0.089, 0.87, 7.8, 37], "600 K": [0.072, 0.71, 6.4, 34], "900 K": [0.054, 0.54, 5.0, 30]}, "third": {"300 K": [0.018, 0.17, 1.4, 4.9], "600 K": [0.013, 0.12, 1.0, 4.8], "900 K": [0.0089, 0.088, 0.79, 4.4]}}, "undoped_seebeck_coefficient_microvolt_per_K": {"900 K": -663}, "undoped_seebeck_coefficient_with_scattering_by_density_of_states_microvolt_per_K": {"900 K": -954}, "undoped_seebeck_coefficient_by_axis_microvolt_per_K": {"best conducting": {"900 K": -830}, "second": {"900 K": -719}, "third": {"900 K": 221}}, "undoped_conductivity_over_relaxation_time_1e18_per_ohm_m_s": {"900 K": 0.00014}, "undoped_conductivity_over_relaxation_time_by_axis_1e18_per_ohm_m_s": {"best conducting": {"900 K": 0.00021}, "second": {"900 K": 0.00016}, "third": {"900 K": 5e-05}}, "undoped_carriers_of_each_sign_per_cm3": {"900 K": 2400000000000000.0}, "fermi_level_above_the_conduction_band_bottom_eV": {"300 K": [-0.07, -0.01, 0.09, 0.29], "600 K": [-0.21, -0.09, 0.05, 0.28], "900 K": [-0.38, -0.2, -0.01, 0.25]}, "conductivity_mass_in_electron_masses": {"300 K": [0.42, 0.42, 0.47, 0.78], "600 K": [0.49, 0.5, 0.54, 0.83], "900 K": [0.61, 0.61, 0.65, 0.91]}, "seebeck_mass_in_electron_masses": {"300 K": [0.78, 0.79, 0.85, 1.2], "600 K": [0.9, 0.9, 0.96, 1.3], "900 K": [1.0, 1.0, 1.1, 1.3]}, "highest_power_factor_over_relaxation_time_1e10_W_per_m_K2_s": {"300 K": 7.1, "600 K": 22, "900 K": 39}, "doping_at_that_power_factor_per_cm3": {"300 K": 7e+19, "600 K": 3e+20, "900 K": 6e+20}, "seebeck_coefficient_at_that_power_factor_microvolt_per_K": {"300 K": -127, "600 K": -120, "900 K": -138}, "gap_of_these_bands_eV": 1.82}, "ground_state": {"method": "r²SCAN+rVV10", "program": "dft", "energy_above_hull_meV_per_atom": 0, "magnetic_order": "none"}, "notes_on_the_results": {"notes": ["The bands are r²SCAN's, corrected by a fit to HSE06's own levels at 63 k-points. Near the edges the fit misses a point that is left out of it by about 29 meV, on average.", "The bands have a gap of 1.82 eV, against a gap of 1.15 eV in r²SCAN with spin–orbit coupling.", "Within 0.3 eV of their bottom, the conduction bands have minima at a point near k = (0, 0.22, 0.5) (2 valleys). Here k is in the reciprocal axes of the conventional cell. Near the valence band's top the fit misses one of HSE06's own levels by 61 meV. Valleys with a barrier of under 15 meV between them count as one.", "The undoped values hang on the gap, and the coefficient above all on the assumption that electrons and holes have the same relaxation time. At 900 K they hold only for a perfect crystal, since a real one's defects can outnumber so few carriers. At 900 K the coefficient can be tens of μV/K off, since the sums count no state over 18 kT from the Fermi level. At 300 and 600 K the gap is too wide for the sums to give them.", "The remaining notes are on the crystal's structure and ground state.", "The crystal's relaxation moved far from the starting structure."]}, "run_times": {"this_property": ["r²SCAN single point, 2 runs (10 atoms): 13 s (60 k-points) and 28 s (180 k-points) on 4 vCPUs (AMD EPYC).", "r²SCAN single point with band energies (10 atoms, 60 k-points, bands at 89 k-points): 10 s on 16 vCPUs (AMD EPYC).", "r²SCAN single point with band energies, 3 runs (10 atoms, 60 k-points): from 11 s (bands at 15 k-points) to 17 s (bands at 41 k-points) on 4 vCPUs (AMD EPYC), summing to 44 s.", "r²SCAN+SOC single point with band energies, 9 runs (10 atoms, 60 k-points): from 29 s (bands at 9 k-points) to 46 s (bands at 65 k-points) on 16 vCPUs (Intel Xeon), summing to 5.7 min.", "Gaussian-process model of a hybrid's correction to the bands, 5 runs: 2 to 3 s each on 4 vCPUs (AMD EPYC), summing to 11 s.", "HSE06+SOC single point with band energies, 5 runs (10 atoms, 25 k-points, light settings): from 60 s (bands at 9 k-points) to 4.3 min (bands at 12 k-points) on 16 vCPUs, summing to 14 min.", "BoltzTraP2, band interpolation and Boltzmann transport (10 atoms, 10 bands, 389 irreducible k-points): 6 s on 4 vCPUs (AMD EPYC).", "BoltzTraP2, band interpolation and search for valleys (10 atoms, 10 bands, 389 irreducible k-points): 4 s on 4 vCPUs (AMD EPYC).", "Together these used 5.3 vCPU-hours."]}}